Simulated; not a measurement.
{"formula": "K2HgUI6", "space_group": "R3", "property": "Bader charges", "method": {"name": "r²SCAN+U (U = 1 eV on uranium), with Bader's analysis of the density", "program": "our DFT code", "known_error": "In our tests on over 100 crystals, our DFT code's and VASP's mean charges of an element differed by 0.01 e in the median, and by about 0.3 e at most, in perchlorates, where our DFT code's match a calculation with all the electrons."}, "notes": ["A Bader charge is not an oxidation state: in a salt it's usually smaller, and in an alloy it also counts how the atoms share the space.", "Our own script averages the atoms' charges, and gives any maximum of the density on a bond between two like atoms of a non-metal or metalloid to those atoms.", "The values leave out spin–orbit coupling.", "The remaining notes are on the crystal's structure and ground state.", "The ground state's moments on uranium are the spins alone, without the orbital moments that spin–orbit coupling brings. The real moments on uranium, and their order, may be quite different, or they may vanish.", "In our tests on UO₂, CeO₂ and CeF₃, the gap in r²SCAN+U was about 1 to 3 eV too narrow (against the measured gaps in Chen and Kaltsoyannis, J. Phys. Chem. C 126, 11426, 2022; Lukens et al., Chemical Science, 2023; and Itoh et al., Journal of Luminescence, 2009).", "With spin–orbit coupling a gap in r²SCAN+U is usually too narrow, so it needn't be nearer the real one than the gap without.", "r²SCAN+U can choose the wrong magnetic order, or give one to a crystal that really has none."], "caution": "The crystal's structure or ground state is in some doubt; see the notes after the results.", "structure": {"cell": {"a": 8.567, "c": 24.279}, "sites": [["K", "3a", 0, 0, 0], ["K", "3a", 0, 0, 0.4764], ["Hg", "3a", 0, 0, 0.161], ["U", "3a", 0, 0, 0.6587], ["I", "9b", 0.022, 0.7262, 0.5847], ["I", "9b", 0.0548, 0.372, 0.3985]], "relaxed_in": "r²SCAN+U (U = 1 eV on uranium)", "starting_structure": "a calculated one from the Alexandria database"}, "values": {"mean_charges_e": {"K": 0.85, "Hg": -0.02, "U": 2.04, "I": -0.62}, "mean_basin_volumes_Å3": {"K": 24.0, "Hg": 48.1, "U": 22.1, "I": 56.8}}, "ground_state": {"method": "r²SCAN+U", "program": "our DFT code", "energy_above_hull_meV_per_atom": 83, "magnetic_order": "ferromagnetic", "kind_of_order_is_decided_in_this_method": false}, "notes_on_the_results": {"notes": ["The basins leave out 11% of the cell, where the density is under 0.001 electrons per bohr³.", "The remaining notes are on the crystal's structure and ground state.", "The magnetic order is undecided, since the lowest states are too close to rank with confidence. The spins lie 8.6 Å or more apart and hardly couple, so they would be paramagnetic at all but the lowest temperatures.", "The gap depends on the order: in r²SCAN+U and on the same k-points, another state, with opposed spins and no net moment, has a gap that is 0.12 eV wider."]}, "run_times": {"this_property": ["Our DFT code, r²SCAN+U single point with Bader charges (10 atoms, 98 k-points, spin-polarised): 40 s on 16 vCPUs (AMD EPYC)."]}}